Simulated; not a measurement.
{"property": "binding of a point defect to a dislocation", "host": "BAs", "host_structure": "zinc-blende", "dislocation": "30° Shockley partial", "burgers_vector": "1/6⟨112⟩, 1.95 Å long", "line": "⟨110⟩", "glide_plane": "{111}", "core": "B core", "form": "glide set, with its core atoms paired along the line", "defect": "Mn in place of B", "series": ["Substitutes for B, and its vacancy, at the 30° Shockley partial (B core) in BAs, by defect", "Mn in place of B at the dislocations of BAs, by dislocation"], "definition": "The defect's energy in the perfect crystal less that at its best place found at the core, each over the same cell without it, so that a positive value means attraction. The defect is defined by the atoms added and removed, and may take any shape. The main value has the Fermi level at the middle of each method's own gap, and on each side the charge that HSE06 makes stable there, among those found. The cores' own bands keep their filling.", "cell": "A periodic cell of 576 atoms, 13.5 Å long along the line, has two straight dislocations of opposite sign, joined by a ribbon of intrinsic stacking fault. Each lies 16 Å from the nearest other, and the cell was strained to cancel its mean stress, except along the line. The two cores are chemically unlike, and can carry opposite charges, which shifts each one's electrostatic potential. One dislocation takes the defect.", "method": "Plane-wave PAW DFT in our DFT code, at 0 K, with no vibrations or spin–orbit coupling. Every run has a cutoff of 330 eV (the middle of its fade, and below the program's default for many elements), with our DFT code's larger frozen core for As, and Gaussian smearing of 0.01 eV. r²SCAN relaxed the structures, at its own lattice. The values in HSE06 and a dielectric-dependent r²SCAN hybrid (10.7% exact exchange, which is 1/ε∞ in r²SCAN) are single points on those. Each supercell's energy follows our DFT code's search for lower electronic states, magnetic ones included. The reference is a perfect supercell of 576 atoms with the same length along the line. Forces are under 0.02 eV/Å, at the k-point (¼, ¼, ¼). Charged cells have Kumagai and Oba's correction, with r²SCAN's static permittivity (a mean of 9.4), and the two cells are aligned by the potential at the atoms farthest from the cores. A charge counts only where our own test finds its carriers bound to the defect, and not spread through the cell or along a core. A carrier that only a hybrid's own relaxation would trap is missed.", "search": "At the core the learned potential PET-OMat made 62 relaxations, from unlike sites and from random leaps. At each charge of the main search another learned potential relaxed 42 starts. DFT relaxed 17 structures: the lowest of those and some sites picked for their strain or bonding, and at other charges its own lowest and some with a bond opened, and some for their likeness to the crystal's best. The perfect crystal was searched likewise, with 9 in DFT.", "known_errors": "This kind of calculation missed its small check against measurements. In Si, r²SCAN binds neutral O 44% and neutral B 90% more strongly than measured, and neutral Au 53% more weakly, though measurements average over sites. A weaker check of sites, mostly against images of nitride alloys, passed with 9 of 10: in eight cases in GaN, AlN and diamond (four from one experiment) r²SCAN puts the solute on the observed side of the core, as its size alone would, and in GaN it picks the dislocation that gathers more Al, but not the one that gathers more Mg. Binding energies in other hosts, and the charge levels, are unchecked. In 15 repeats, a cell with 1.8 times the atoms changed r²SCAN's binding by 0.025 eV (3%) on average, and by up to 0.08 eV (20%) for a charged dopant in GaAs. In 5, a longer line changed it by 0.016 eV (1%) on average. In 29 random cases, two searches from different seeds, one twice as wide and neither with exchanges of atoms, gave main values within 0.05 eV in 25. For a vacancy and an interstitial in SiC they differed by 0.6 and 0.7 eV (19 and 66%). In 6 cases the energy at some charge differed by over 0.1 eV, so the other charges and the levels are less sure. On 67 bindings in 14 semiconductors, r²SCAN in VASP differed by 0.024 eV (2%) on average, and at most by 0.18 eV (43%), for Cu in InP. That leaves out five in which VASP ended in another spin state, and those in which it gave no value. In 58 tests of r²SCAN, PBEsol and RPBE on small cells, these settings gave forces within 0.5% of those at 600 eV with the default cores.", "doubts": ["Some of these results are doubtful; see the notes after them."], "charge": {"at_the_core": 0, "in_the_perfect_crystal": -1}, "binding_energy_eV": {"r²SCAN": 1.28, "HSE06": 1.18, "dielectric-dependent r²SCAN hybrid": 1.2}, "agreement": "All find attraction. They span 0.10 eV, or 8% of their mean size.", "by_charge": {"+2": {"r²SCAN at the core": "3 B + 4 As at 2.10–2.59 Å, 2.0 μB, but not stable while the clean core is neutral, so the core itself may hold these carriers", "r²SCAN in the perfect crystal": "4 As at 2.30–2.31 Å, 2.0 μB, and metastable, as freeing carriers to a band gains 0.21 eV"}, "+1": {"r²SCAN at the core": "3 B + 4 As at 2.08–2.60 Å, 3.0 μB", "r²SCAN in the perfect crystal": "4 As at 2.29–2.32 Å, 3.0 μB", "binding_eV": {"r²SCAN": 1.71, "HSE06": 1.84}}, "0": {"r²SCAN at the core": "4 As at 2.31–2.36 Å, 4.0 μB", "r²SCAN in the perfect crystal": "4 As at 2.31 Å, 4.0 μB", "binding_eV": {"r²SCAN": 1.5, "HSE06": 1.59}}, "−1": {"r²SCAN at the core": "changes the other dislocation's bonds, probably by passing carriers to it", "r²SCAN in the perfect crystal": "4 As at 2.31 Å, 5.0 μB"}, "−2": {"r²SCAN at the core": "changes the other dislocation's bonds, probably by passing carriers to it", "r²SCAN in the perfect crystal": "leaves electrons in a band"}}, "charge_levels": {"about": "Transitions between the charges that count, in eV above the perfect crystal's valence edge, so with no shallow, hydrogen-like ones. HSE06 has only the charges that r²SCAN makes stable, or nearly so, in or near its gap, at the core or in the crystal. The core's are given only within the window in which the clean core stays neutral, as judged by the clean array's bands and by opening a bond to trap two carriers.", "r²SCAN": {"crystal's_gap": 1.4, "in_the_perfect_crystal": {"+1/0": 0.05, "0/−1": 0.48}, "window": [0.11, 0.7], "at_the_core": {"+1/0": 0.26}, "binding_eV_with_the_Fermi_level_at_the_window's_ends": [1.65, 1.28]}, "HSE06": {"crystal's_gap": 1.84, "in_the_perfect_crystal": {"+1/0": 0.05, "0/−1": 0.51}, "window": [0.12, 1.16], "at_the_core": {"+1/0": 0.29}, "binding_eV_with_the_Fermi_level_at_the_window's_ends": [1.76, 0.94]}}, "by_place": {"about": "r²SCAN's binding at each unlike place that it relaxed, with the charge 0 there and in the perfect crystal.", "columns": ["x from the core's middle (Å)", "y", "the clean site's volume (% over the crystal's)", "nearest atoms", "binding (eV)"], "rows": [[1.5, -2.4, 6.6, "4 As at 2.31–2.36 Å", 1.5], [0.5, 0.4, -7.4, "2 B + 4 As at 2.11–2.58 Å", 1.4], [-1.5, -2.3, 4.7, "4 As at 2.30–2.37 Å", 1.38], [-0.2, 0.4, -8.0, "2 B + 4 As at 2.10–2.59 Å", 1.35], [-8.7, 8.6, 0.0, "4 As at 2.30–2.33 Å", 0.04, "between the dislocations"]]}, "structures_in_r²SCAN": {"about": "Of the main states. Atoms are given in Å from the guest, with z along the line, and at the core y normal to {111}. The crystal's nearest neighbours are 2.07 Å apart. A Löwdin charge depends on its basis, and suits only a comparison of the two places.", "clean_core": {"period_ang": 6.77, "in_6.77_ang_of_line": {"rings_of_3_4_5_or_7_atoms": {"5": 3}, "atoms_without_their_four_usual_neighbours": {"B bonded to 3 As and 1 B": 2}}, "shortest_and_longest_bonds_ang": {"B–As": [2.0, 2.19], "B–B": [1.82, 1.82]}, "least_and_greatest_bond_angle_deg": [87, 130]}, "at_the_core": {"ang_from_the_core's_middle": 2.9, "side": "away from the extra half-plane (stretched)", "clean_site's_Voronoi_volume_percent_over_the_crystal's": 6.6, "clean_site's_neighbours": {"As": 4}, "electron's_potential_energy_at_the_clean_site_over_the_far_atoms'_eV": -0.07, "nearest_atoms": "4 As at 2.31–2.36 Å", "ang_off_its_site": 0.1, "host_atoms_that_moved_over_0.3_bonds": 0, "Lowdin_charge_e": 0.9, "moment_added_to_the_cell_muB": 4.0, "guest's_Hirshfeld_moment_muB": 3.66, "atoms": ["Mn 0.00 0.00 0.00", "As 0.25 2.22 0.62", "As 1.15 -0.94 -1.80", "As 1.25 -0.76 1.83", "As -2.19 -0.73 -0.48", "B 1.23 2.69 -1.25", "B -3.04 -0.03 1.23", "B 0.10 -0.10 -3.39", "B 0.15 -0.04 3.42", "B 1.06 -2.85 1.63", "B -1.99 -2.82 -0.32", "B 3.10 -0.14 -1.59", "B 1.06 -2.96 -1.80", "As -1.90 -0.69 3.02", "B -1.48 2.97 1.50", "As 0.35 1.98 -3.05", "B 3.19 -0.10 1.85"]}, "in_the_perfect_crystal": {"nearest_atoms": "4 As at 2.31 Å", "ang_off_its_site": 0.01, "host_atoms_that_moved_over_0.3_bonds": 0, "Lowdin_charge_e": 0.92, "moment_added_to_the_cell_muB": 5.0, "guest's_Hirshfeld_moment_muB": 3.98, "charge_correction_eV": 0.09, "atoms": ["Mn 0.00 0.00 0.00", "As 1.10 -0.78 -1.87", "As 0.01 2.31 0.00", "As 1.10 -0.78 1.87", "As -2.17 -0.78 0.00", "B 0.03 -0.02 -3.43", "B 0.03 -0.02 3.43", "B -0.98 2.82 -1.71", "B -2.99 -0.02 -1.71", "B -0.98 2.82 1.71", "B -2.99 -0.02 1.71", "B 1.99 2.82 0.00", "B -2.00 -2.82 0.00", "B 2.99 -0.02 -1.73", "B 2.99 -0.02 1.74", "B 1.02 -2.82 -1.73", "B 1.02 -2.82 1.74"]}}, "notes_on_the_results": {"doubts": ["In r²SCAN the clean cell would itself take up charge at that Fermi level, so the neutral line isn't the true reference there."]}, "run_times": ["r²SCAN relaxation of the host alone in the dipole's cell, with a search for lower electronic states, in our DFT code (576 atoms): 33 s on one H100.", "a search of a defect's sites and shapes, with the learned potential PET-OMat, 2 runs (576 atoms): 217 to 318 s each on 16 vCPUs (AMD EPYC 9755).", "r²SCAN relaxation of the defect in the dipole's cell, with a search for lower electronic states, in our DFT code, 17 runs (576 atoms): 33 to 92 s each on one H100.", "relaxations with a learned potential, and not DFT, 9 runs (576 atoms): 3 to 9 s each on one shared H100.", "r²SCAN relaxation of the host after the guest has left, in the dipole's cell, with a search for lower electronic states, in our DFT code, 2 runs (576 atoms): 21 s each on one H100.", "HSE06 single point of the defect in the dipole's cell, with a search for lower electronic states, in our DFT code, 4 runs (576 atoms): 62 to 117 s each on one H100.", "HSE06 single point of the host alone in the dipole's cell, with a search for lower electronic states, in our DFT code (576 atoms): 39 s on one H100.", "r²SCAN relaxation of carriers that the clean core traps, in the dipole's cell, with a search for lower electronic states, in our DFT code, 2 runs (576 atoms): 32 to 42 s each on one H100.", "dielectric-dependent r²SCAN hybrid single point of the defect in the dipole's cell, with a search for lower electronic states, in our DFT code (576 atoms): 97 s on one H100.", "dielectric-dependent r²SCAN hybrid single point of the host alone in the dipole's cell, with a search for lower electronic states, in our DFT code (576 atoms): 48 s on one H100.", "r²SCAN relaxation of the host alone in the perfect supercell, with a search for lower electronic states, in our DFT code (576 atoms): 20 s on one H100.", "r²SCAN relaxation of the defect in the perfect supercell, with a search for lower electronic states, in our DFT code, 9 runs (576 atoms): 35 to 65 s each on one H100.", "HSE06 single point of the defect in the perfect supercell, with a search for lower electronic states, in our DFT code, 4 runs (576 atoms): 90 to 131 s each on one H100.", "HSE06 single point of the host alone in the perfect supercell, with a search for lower electronic states, in our DFT code (576 atoms): 38 s on one H100.", "dielectric-dependent r²SCAN hybrid single point of the defect in the perfect supercell, with a search for lower electronic states, in our DFT code (576 atoms): 110 s on one H100.", "dielectric-dependent r²SCAN hybrid single point of the host alone in the perfect supercell, with a search for lower electronic states, in our DFT code (576 atoms): 47 s on one H100."]}